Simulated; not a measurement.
{"formula": "Eu6RuO12", "space_group": "R-3", "property": "Mössbauer parameters", "of": {"nucleus": "99Ru"}, "method": {"name": "r²SCAN", "program": "dft", "known_error": "In our tests its isomer shifts missed 11 measured ones by 0.06 mm/s on average, of a range of 1.9."}, "notes": ["The parameters are for atoms at rest. Velocities are for the γ ray of 89.4 keV. The coupling is eQVzz, for the excited level's tabulated quadrupole moment Q of +231 mb (Stone, IAEA, INDC(NDS)-0833, 2021).", "The hyperfine field rests on the calculated magnetic order, leaves out its orbital and dipolar parts, which can be as large, and isn't given as a value. In our tests on two oxides, with parallel spins, it was 0.9 and 2.9 times the measured one.", "The isomer shift is against Ru metal, from the density at the nucleus by a straight line that is fitted to the measured shifts of 11 sites. Four of those are complex ions, which we calculated in salts of our own choice. We haven't compared this nucleus's calculated couplings with measured ones.", "Spin–orbit coupling is left out, which can move the gradients at and beside Eu. In our tests it moved some heavy elements' by next to nothing, and Bi's in Bi₂Se₃ by over half.", "The gradients are those of the magnetic state, whose order, uneven filling of the orbitals or slight distortion can give a site a gradient or an asymmetry that the structure's symmetry forbids.", "The gradient at Ru depends on how its open d shell is filled, which spin–orbit coupling, left out here, can change. In our tests on four salts of Fe with nearly degenerate d orbitals, the splittings were mostly 1.6 to 3 times too large.", "The remaining notes are on the crystal's structure and ground state.", "r²SCAN can make the volume of a compound of divalent Eu 5% too small. It also binds trivalent Eu too weakly, by about 0.6 eV for each Eu atom beyond its usual error, in our test against measurement.", "r²SCAN can give a metal moments that are too large, or that the real one lacks, and can choose the wrong order."], "caution": "The crystal's structure or ground state is in some doubt; see the notes after the results.", "structure": {"cell": {"a": 9.867, "c": 9.506}, "sites": [["Eu", "18f", 0.0494, 0.2587, 0.6528], ["Ru", "3a", 0, 0, 0], ["O", "18f", 0.0343, 0.2259, 0.4026], ["O", "18f", 0.0443, 0.1881, 0.8926]], "relaxed_in": "r²SCAN", "starting_structure": "a guess, made by putting other elements into another crystal's structure, and relaxing or resizing it with learned potentials"}, "values": {"sites": {"Ru": {"isomer_shift_mm_per_s": 0.09, "quadrupole_coupling_mm_per_s": 0.35, "Vzz_1e21_V_per_m2": 4.47, "asymmetry": 0, "Vzz_axis": "along c", "contact_hyperfine_field_T": null}}}, "ground_state": {"method": "r²SCAN", "program": "dft", "energy_above_hull_meV_per_atom": 0, "magnetic_order": "ferromagnetic", "kind_of_order_is_decided_in_this_method": false}, "notes_on_the_results": {"notes": ["At Ru the calculation gives a contact hyperfine field of −46.1 T, counted as positive along the crystal's net spin moment.", "By Löwdin's projections, Ru's d orbitals hold 5.89 electrons, and dxy + dx²−y² − (dxz + dyz)/2 − dz² is −0.07, with z along the axis of Vzz. These counts move charge from anions to cations, so they compare only between sites with like neighbours, and to about 0.03 electron. A positive imbalance makes Vzz more positive, but uneven p orbitals, which aren't counted, often outweigh it.", "The remaining notes are on the crystal's structure and ground state.", "Its Eu has a moment of about 6 μB, which marks it as trivalent, or nearly so. The real trivalent ion has no moment in its ground state, since its orbital moment, which is left out here, cancels its spin. r²SCAN also puts its one empty majority-spin 4f level at or just above the Fermi level, which closes any real gap or makes it far too narrow.", "The magnetic order is undecided, since the lowest states are too close to rank with confidence.", "r²SCAN puts europium's filled 4f states too high, which often closes a gap, and then makes its magnetic order unreliable. In that functional the crystal's electrons nearly fill whole bands, so the real one may well be a semiconductor.", "The ground state leaves out spin–orbit coupling, which is strong on Ru, and can change or remove the moments, and with them the order and any gap."]}, "run_times": {"this_property": ["r²SCAN single point with electric field gradients, 2 runs (19 atoms, spin-polarised): 1.9 min (325 k-points) and 3.1 min (800 k-points) on 16 vCPUs.", "r²SCAN single point (19 atoms, 325 k-points, spin-polarised): 1.9 min on 16 vCPUs (Intel Xeon).", "Together these used 1.9 vCPU-hours."]}}